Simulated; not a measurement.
{"formula": "Ba3SmInS6", "space_group": "R-3c", "property": "large polarons", "method": {"name": "r²SCAN+rVV10, by Fröhlich's model and Feynman's solution of it, from the band masses, the Born charges and the vibrations at Γ, with the response to a field in r²SCAN", "program": "our DFT code", "known_error": "In our tests on six simple semiconductors and halides, the electrons' coupling lay within 20% of the value that follows from measurements in five (listed by Devreese, arXiv:cond-mat/0004497) and was half of it in CuCl (whose measured phonon we took from memory), and holes, edges of d or f bands and compounds of Pb, Bi or Po weren't tested; none of those tests used our PAW files with 4f in the core."}, "notes": ["Spin–orbit coupling is left out. Where an edge is made of the levels of In, other than s levels, it can change that carrier's mass severalfold, and the other values change with the mass.", "With 4f held in the core, the band edges are those of the other electrons, and the real crystal may have a 4f level between them.", "Masses are in electron masses, at the polar phonons' energy from each band edge, and α is the Fröhlich coupling. The model leaves out short-range forces, which can trap a carrier whatever its α.", "Here k is in the reciprocal vectors of the cell that is given.", "The remaining notes are on the crystal's structure and ground state.", "Sm is calculated as trivalent, with its 4f electrons held in the core, so their moment and levels are left out. Its PAW file is pslibrary's, regenerated with an added f projector that was set by agreement with VASP.", "Sm's empty 4f level may really lie below the conduction band, and narrow the gap.", "The gap in r²SCAN+rVV10 is usually too narrow, unless a real 4f level lies inside it."], "structure": {"cell": {"a": 12.119, "c": 13.909}, "sites": [["Ba", "18e", 0.38, 0, 0.25], ["Sm", "6a", 0, 0, 0.25], ["In", "6b", 0, 0, 0], ["S", "36f", 0.0271, 0.1847, 0.3847]], "relaxed_in": "r²SCAN+rVV10", "starting_structure": "a measured one from the Crystallography Open Database"}, "values": {"electron_frohlich_coupling": 1.74, "electron_polaron_binding_meV": 58, "electron_polaron_mass_m_e": 0.76, "hole_frohlich_coupling": 3.05, "hole_polaron_binding_meV": 105, "hole_polaron_mass_m_e": 3.7, "mean_longitudinal_polar_phonon_meV": 33}, "ground_state": {"method": "r²SCAN+rVV10", "program": "our DFT code", "energy_above_hull_meV_per_atom": 0, "magnetic_order_without_4f_moments": "none"}, "notes_on_the_results": {"notes": ["ε∞ is 5.45 and ε₀ is 14.8, and 1/ε∞ − 1/ε₀, as a mean over directions, is 0.116. The longitudinal polar modes that screen most lie between 24 and 38 meV.", "Electrons, at Γ: the conductivity mass is 0.54, and α uses ⟨√m⟩² = 0.53. Summed over the polar modes, α is 1.74, and with a mean phonon of 33 meV the length √(ħ/2mω) is 14.8 Å. The polaron is bound by 58.3 meV, and its mass is 0.76.", "Holes, at the zone-boundary point k = (0.5, 0.5, 0): the conductivity mass is 1.6, and α uses ⟨√m⟩² = 1.7. Summed over the polar modes, α is 3.05, and with a mean phonon of 33 meV the length √(ħ/2mω) is 8.3 Å. The polaron is bound by 105 meV, and its mass is 3.7. With the band's anisotropy, the coupling adds to the polaron's mass, to first order, as α = 3.92 would in a round band. By direction and band, the masses run from about 0.55 to 4.0 or more, so one mass stands for them only roughly. Another valley at Γ, 0.10 eV further from the gap, is left out.", "Each band within 0.12 eV of an edge is calculated out to 0.4 Å⁻¹ from it, and interpolated smoothly between the calculated directions. The conductivity mass is from the carriers' mean squared speed in those bands, by Boltzmann's weights. Their kT is set to two fifths of the phonons' energy, so that a parabolic band's current would be carried at that energy.", "For the coupling and the range of masses, a band is taken as a parabola in each direction, which understates α and the polaron's mass where it flattens further out. Where it doesn't reach the phonons' energy, the parabola is fitted where it comes nearest to that, and is rough. In the coupling, a split-off band counts by its Boltzmann factor at 300 K, or is left out if it's over 0.04 eV away and flat in some direction. A polaron's mass is the conductivity mass times the factor that Feynman's whole solution gives for the ellipsoid that best fits its band."]}, "run_times": {"this_property": ["Our DFT code, r²SCAN+rVV10 finite-difference Γ-point phonons with their ground state (22 atoms, 32 k-points): 6.3 min on 16 vCPUs (AMD EPYC).", "Our DFT code, r²SCAN DFPT permittivity and Born charges with their ground state (22 atoms, 32 k-points, 144-point k-mesh for the field's response in a reduced basis): 3.9 min on 16 vCPUs (AMD EPYC).", "Our DFT code, r²SCAN+rVV10 single point with band energies, 2 runs (22 atoms, 3×3×3 k-mesh): 19 s (bands at 105 k-points) and 26 s (bands at 56 k-points) on 16 vCPUs.", "Our DFT code, r²SCAN+rVV10 single point with band energies, 2 runs (22 atoms, 3×3×3 k-mesh, bands at 3 k-points): 9 to 12 s each on 4 vCPUs (AMD EPYC).", "Together these used 2.9 vCPU-hours."]}}